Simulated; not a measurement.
{"formula": "LaNi4Zn", "space_group": "F-43m", "property": "orbital make-up of the electronic states", "method": {"name": "r²SCAN, with Löwdin's projections of the states", "program": "our DFT code", "known_error": "In our tests on 61 crystals, our DFT code and VASP agreed within 0.05 eV on a centre and 1 point on a share nine times in ten, but another choice of orbitals often changes a share by 10 to 60% of itself, and typically moves a centre by 0.1 eV, or by 0.3 for an early metal's d and 0.7 for a metal's p."}, "notes": ["Our DFT code projects the states on free atoms' orbitals, made orthogonal by Löwdin's method, and our own script averages over energy, so counts and shares are approximate.", "A shell's centre is the mean energy of the middle 80% of its filled states, over all its element's atoms, and its marks are the means around their 10% and 90% points. Its count includes its share of the bonds, so a formally empty shell has one too.", "In our tests against measurement (in arXiv:1505.05245 and arXiv:2007.11150), r²SCAN put the d states of Zn and Cd 1.6 to 3.2 eV too high.", "Energies are from the Fermi level, and states are counted down to −12 eV, or −17 for La 5d and Zn 3d. A shell may have gaps between its marks, so its centre is a mean and needn't be a level. Weight in a distant band can pull a mark far out, and the centre too.", "Densities of states are of both spins, and are converged to about 5%, except beside narrow peaks and in dips. Those at the Fermi level are averaged over about 0.1 eV, so beside a steep edge they take in its tail.", "The rest of the states lies in shells that aren't named, such as most elements' outer s, or in no orbital, as between the atoms. Most metals' empty p shells aren't projected on, so their neighbours' counts and shares take in part of that weight.", "The d shell of La is wide enough to take in part of the neighbours' states, so its weight in the filled states and at the Fermi level can be too high.", "The f shell of La is empty in the free atom, so its count is mixed in from other states, and its weight in the filled states and at the Fermi level depends much on the projection."], "caution": "The crystal's structure or ground state is in some doubt; see the notes after the results.", "structure": {"cell": {"a": 7}, "sites": [["La", "4a", 0, 0, 0], ["Ni", "16e", 0.623, 0.623, 0.623], ["Zn", "4c", 0.25, 0.25, 0.25]], "relaxed_in": "r²SCAN", "starting_structure": "a calculated one from the Alexandria database"}, "values": {"filled_shells": {"La 5d": {"electrons_per_atom": 3.0, "centre_eV": -2.78, "lower_mark_eV": -5.2, "upper_mark_eV": -0.8}, "La 4f": {"electrons_per_atom": 0.3, "centre_eV": -1.69, "lower_mark_eV": -3.4, "upper_mark_eV": -0.4}, "Ni 3d": {"electrons_per_atom": 8.9, "centre_eV": -1.65, "lower_mark_eV": -3.1, "upper_mark_eV": -0.6}, "Zn 3d": {"electrons_per_atom": 10.0, "centre_eV": -7.26, "lower_mark_eV": -7.3, "upper_mark_eV": -7.2}}, "states_at_the_fermi_level_per_eV_per_atom": 0.46, "mean_states_per_eV_per_atom_in_ranges_from_the_fermi_level": {"−1.5 to 0 eV": 2.08, "−0.3 to 0 eV": 0.77, "0 to 0.3 eV": 0.41, "0 to 1.5 eV": 0.49}, "shares_at_the_fermi_level_percent": {"Ni 3d": 74, "La 5d": 6, "La 4f": 2, "the rest": 17}, "states_at_the_fermi_level_per_eV_per_atom_of_its_element": {"La 5d": 0.16, "La 4f": 0.067, "Ni 3d": 0.51, "Zn 3d": 0.002}}, "ground_state": {"method": "r²SCAN", "program": "our DFT code", "energy_above_hull_meV_per_atom": 71, "magnetic_order": "ferromagnetic", "kind_of_order_is_decided_in_this_method": false}, "notes_on_the_results": {"notes": ["Within 1.5 eV of the Fermi level the density of states, per eV and atom and averaged over about 0.1 eV, is highest (3.36) at −1.00 eV. It stays above half of that from −2.68 to −0.63 eV, which reaches beyond those 1.5 eV. Within 1.5 eV of the Fermi level it is lowest (0.40) at +0.45 eV.", "The remaining notes are on the crystal's structure and ground state.", "The crystal lies 71 meV per atom above another structure of this formula, one built by analogy with a form of LaNi₄Al, in space group Cmmm.", "The magnetic order is undecided, since the lowest states are too close to rank with confidence. DFT often gives a metal weak moments that the real one lacks, so this one's may not be real."]}, "run_times": {"this_property": ["Our DFT code, r²SCAN single point with density of states (6 atoms, 9×9×9 k-mesh, 16×16×16 k-mesh for the density of states, spin-polarised): 55 s on 4 vCPUs (AMD EPYC)."]}}